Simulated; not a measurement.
{"formula": "CdZn4O5", "space_group": "I-4m2", "property": "point defect", "of": {"defect": "Dy on Cd's site"}, "method": {"name": "r²SCAN supercell at one k-point, searched from several starting structures in PBEsol, corrected for its size, and set against HSE06's band edges, with the 4f electrons of Dy held in the core, as many as Dy³⁺ has", "program": "VASP 6.6.1, with our DFT code for the band edges and the permittivity, and pydefect 0.10.1 for the correction", "known_error": "This sort of defect wasn't checked systematically, but donors' levels deeper than 0.1 eV were 0.4 eV from measured ones on average, and anion vacancies' 0.6 eV; any level at which the 4f shell of Dy gains or loses an electron is missing, and so is any charge that needs one; formation energies were 0.5 eV off for Schottky and Frenkel pairs, nearly all in halides, and a like calculation of neutral oxygen vacancies was 0.8 eV off."}, "notes": ["Charges from +1 to −1 were calculated, in a supercell of 90 atoms whose images lie 9.8 Å apart. There, at one mean-value k-point, away from Γ, VASP relaxed nine defect structures with PBEsol, and then, with r²SCAN, the best at each charge that the defect held. A relaxation stops, often at its first step in the second functional, once it is predicted to gain under 4 meV more in the first or 8 meV in the second, and that gain is counted. One that runs out of steps may have up to 50 meV left. The size correction (after Kumagai and Oba) uses a static permittivity of 10.1 to 10.4 by axis.", "Only the nearest neighbours are listed, so longer bonds may be left out.", "The remaining notes are on the crystal's structure and ground state.", "The gap of an oxide of Zn, Cd, In or tetravalent Sn in r²SCAN is often half the real one."], "caution": "Some of these results are doubtful; see the notes after them.", "values": {"host_band_gap_eV": 1.89, "stable_charges": [1, 0], "transition_levels": [{"charges": "+1/0", "above_valence_band_eV": 1.86, "below_conduction_band_eV": 0.02, "kind": "shallow donor"}], "formation_energy_with_fermi_level_at_valence_band_top_eV": {"+1": -1.31, "0": 0.55}, "formation_energy_with_fermi_level_in_mid_gap_eV": -0.37, "growth_for_these_energies": {"favours_the_defect": "most", "chemical_potentials_from_elements_at_0_K_eV": {"Dy": -6.01, "Cd": 0.0}, "in_equilibrium_with": ["the phases into which the crystal would decompose, in its place", "elemental Cd", "solid CdO from the Materials Project", "solid Dy₂O₃ from the Materials Project"]}}, "structure": {"cell": {"a": 3.276, "c": 23.46}, "sites": [["Cd", "2a", 0, 0, 0], ["Zn", "4e", 0, 0, 0.2028], ["Zn", "4e", 0, 0, 0.3914], ["O", "2c", 0, 0.5, 0.25], ["O", "4f", 0, 0.5, 0.0615], ["O", "4f", 0, 0.5, 0.6557]], "relaxed_in": "r²SCAN", "starting_structure": "a calculated one, made by putting other elements into a structure from the Materials Project or the Crystallography Open Database and relaxing it with the learned potential PET-OMat"}, "ground_state": {"method": "r²SCAN", "program": "our DFT code", "energy_above_hull_meV_per_atom": 38, "magnetic_order": "none"}, "notes_on_the_results": {"notes": ["Aligned by the mean electrostatic potential, HSE06's valence-band top lies 0.86 eV below r²SCAN's, and its conduction-band bottom 0.31 eV above r²SCAN's, whose gap is 0.72 eV with the supercell's settings. Unless it is said below, a deep level stays put while those edges move, so its depth changes by that edge's shift.", "The level (+1/0) is shallow: no deeper state of its electron was found by a search that began in PBEsol, and a hydrogen-like model with a calculated band mass of 0.17 free-electron masses binds it by roughly 0.021 eV.", "At a charge of +1, it has 4 O at 2.14 Å, where Cd had 4 O at 2.18 Å.", "These energies put the crystal 38 meV per atom above its competing phases of other formulas, so it is taken as level with them, which narrows the chemical potentials' range or fixes them.", "The 4f electrons of Dy are held in the core, so any band edge, level or trapping that they would bring is left out. At a charge of −1 the extra electrons spread widely from each of the search's usual starting structures that settled in PBEsol, whose conduction band lies too low. So three distorted starting structures were relaxed again at a k-point where that band lies 0.96 eV higher. None gave a settled structure with those electrons localised in the gap. A DX centre isn't ruled out.", "O₂ is taken as no richer than at 1000 K and 1 bar, and all else is at 0 K. With the Fermi level less than 1.31 eV above the valence-band top its energy is below zero, so it would form until it had pushed the Fermi level back."]}, "run_times": {"this_property": ["Our DFT code, r²SCAN single point (10 atoms, 81 k-points): 4 s on 4 vCPUs (Intel Xeon 6975P-C).", "Our DFT code, HSE06 single point (10 atoms, 144 k-points): 15 min on 16 vCPUs (AMD EPYC).", "Our DFT code, r²SCAN single point with band energies (10 atoms, 243 k-points, bands at 4 k-points): 8 s on 4 vCPUs (AMD EPYC 9R45).", "Our DFT code, r²SCAN DFPT Γ-point phonons, permittivity and Born charges with their ground state (10 atoms, 288 k-points, 1,944-point k-mesh for the density and further k-points of its own for the field's response): 9.3 min on 4 vCPUs (Intel Xeon 6975P-C).", "pydefect, finite-size charge corrections, 8 runs: 2 to 4 s each on 4 vCPUs (AMD EPYC), summing to 27 s.", "Its runs, timed or not, include those on the perfect crystal, and any on an element, but not those behind its hull of competing phases."]}}